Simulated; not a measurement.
{"formula": "CsYCoS3", "space_group": "Cmcm", "property": "magnetic ordering temperature, exchange couplings and magnons", "method": {"name": "r²SCAN linear response, with a classical Monte Carlo", "program": "The DFT code and UppASD 6.0.2", "known_error": "On insulators it came within a fifth of the measured ordering temperature for 10 of 16 in our first test, but within a quarter for only 3 of 11 in a second, where it gave 0.5 to 5 times the measured one."}, "notes": ["The spins are turned slightly, with all the electrons free to relax, and the energy is mapped on E = −Σ J e·e over pairs of unit vectors, so a positive J favours parallel spins.", "The magnons are from linear spin-wave theory without anisotropy.", "The response is on a k-mesh of 45 points, with 252 empty bands and a smearing of 0.05 eV.", "The Curie–Weiss temperature is much rougher than an ordering temperature, and can have the wrong sign where couplings compete.", "A coupling's neighbours are the number of such pairs that an atom of its first site has, on average.", "With the same couplings, quantum spins S would have mean-field and Curie–Weiss temperatures (S + 1)/S times as large as these classical ones.", "The remaining notes are on the crystal's structure and ground state.", "Without a U, the gap in r²SCAN+rVV10 of a compound with moments on an open d shell can be several times too narrow.", "r²SCAN+rVV10 can choose the wrong magnetic order, or give one to a crystal that really has none."], "caution": "Some of these results are doubtful; see the notes after them.", "values": {"neel_temperature_K": 61, "mean_field_temperature_K": 149, "curie_weiss_temperature_K": -166, "model_keeps_the_order": true, "magnon_bandwidth_meV": 30, "fastest_magnon_speed_km_per_s": 18, "slowest_magnon_speed_km_per_s": 1.1, "mean_spins_with_what_they_induce_μB": {"Co": 2.87}, "chief_couplings": [{"pair": "Co–Co", "distance_Å": 3.96, "neighbours": 2, "spins": "opposed", "J_meV": -13.7}, {"pair": "Co–Co", "distance_Å": 5.35, "neighbours": 2, "spins": "parallel", "J_meV": -1.4}, {"pair": "Co–Co", "distance_Å": 6.65, "neighbours": 4, "spins": "opposed", "J_meV": -3.3}, {"pair": "Co–Co", "distance_Å": 8.6, "neighbours": 4, "spins": "half opposed", "J_meV": -0.16}]}, "structure": {"cell": {"a": 3.955, "b": 15.238, "c": 10.478}, "sites": [["Cs", "4c", 0, 0.2617, 0.25], ["Y", "4a", 0, 0, 0], ["Co", "4c", 0, 0.5358, 0.25], ["S", "4c", 0, 0.951, 0.25], ["S", "8f", 0, 0.385, 0.5655]], "relaxed_in": "r²SCAN+rVV10", "starting_structure": "a calculated one from the Alexandria database"}, "ground_state": {"method": "r²SCAN+rVV10", "program": "dft", "energy_above_hull_meV_per_atom": 0, "magnetic_order": "antiferromagnetic"}, "notes_on_the_results": {"notes": ["In this calculation it is an insulator.", "All of one atom's couplings add up to: Co +38.5 meV. In such a sum each counts as positive where it favours this order. The model fades them out between 7 and 14 Å, and each sum is of the faded ones, though the chief couplings are given whole. In the model, parallel spins lie 41 meV per spin above this order, with the structure held.", "In the model this order is stable against every small turn, so no spiral, canting or other order lies lower.", "In one direction its order has next to no stiffness, since its layers or chains are hardly coupled or since couplings cancel, and a lone layer or chain of such spins never quite orders. So the Monte Carlo's figure is only an estimate: the temperature at which the order spreads across the finite sample that was simulated, or across one of its layers. Whether and where the real crystal orders would depend on its anisotropy and on quantum fluctuations, which are left out."]}, "run_times": {"this_property": ["r²SCAN single point (24 atoms, 24 k-points, spin-polarised, light settings): 18 s on 16 vCPUs (Intel Xeon).", "r²SCAN single point with exchange couplings (24 atoms, 45 k-points, spin-polarised): 9.8 min on 16 vCPUs (Intel Xeon).", "UppASD, classical Heisenberg Monte Carlo temperature scan with the model's ground state and spin waves (4 spins and 140 couplings per cell, supercells of some thousands of spins): 67 s on 16 vCPUs (AMD EPYC).", "Together these used 3.0 vCPU-hours."]}}